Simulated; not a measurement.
{"formula": "ZrVSi2O7", "space_group": "C2", "property": "refractive index and optical absorption", "method": {"name": "r²SCAN+U by independent particles, moved to HSE06's gap, without excitons, local fields, phonons or spin–orbit coupling", "program": "dft", "known_error": "We have no test on magnets, and in our tests on 54 other crystals with direct gaps over 1.2 eV, it missed the refractive index measured below the gap by 3% on average."}, "notes": ["In a magnet one shift for all transitions is crude, and those within an ion's own shell, which colour many such crystals, are missing.", "The onsets share the error of HSE06's gap. In our tests on seven magnetic oxides of Ti or V, HSE06's gap was 0.9 to 2.2 eV wider than the measured one.", "The remaining notes are on the crystal's structure and ground state.", "In our tests on oxides, the gap in r²SCAN with a U missed measured ones by 0.5 eV on average, and was about as often too wide as too narrow.", "r²SCAN+U can choose the wrong magnetic order, or give one to a crystal that really has none."], "values": {"refractive_index_at_long_wavelengths": 1.82, "electronic_permittivity": 3.31, "refractive_index_at_589_nm": 1.86, "refractive_index_at_589_nm_by_polarisation": {"at 5° from c": 1.8, "nearly perpendicular to the bc plane": 1.88, "along b": 1.89}, "birefringence_at_long_wavelengths": 0.069, "birefringence_at_589_nm": 0.095, "abbe_number": 23, "onset_of_direct_absorption_at_1_per_μm_eV": 3.22, "onset_above_band_gap_eV": 0.15, "onset_of_direct_absorption_at_10_per_μm_eV": 3.36, "direct_absorption_at_589_nm_per_μm": 0, "efficiency_of_an_ideal_solar_cell_0.5_μm_thick_by_direct_absorption_percent": 2.6}, "structure": {"cell": {"a": 6.561, "b": 8.528, "c": 4.719, "beta": 102.06}, "sites": [["Zr", "2a", 0, 0, 0], ["V", "2a", 0, 0.3752, 0], ["Si", "4c", 0.222, 0.6867, 0.4086], ["O", "2b", 0, 0.6827, 0.5], ["O", "4c", 0.112, 0.1853, 0.2823], ["O", "4c", 0.227, 0.8448, 0.2134], ["O", "4c", 0.2462, 0.5317, 0.2172]], "relaxed_in": "r²SCAN+U (U = 1 eV on V)", "starting_structure": "a calculated one from the Open Quantum Materials Database"}, "ground_state": {"method": "r²SCAN+U", "program": "dft", "energy_above_hull_meV_per_atom": 53, "magnetic_order": "antiferromagnetic"}, "notes_on_the_results": {"notes": ["Every transition is moved up by 0.97 eV, which makes the least direct gap 3.09 eV, as in HSE06. The band gap in HSE06 is 3.07 eV, and without phonons nothing is absorbed between the two.", "The transition across r²SCAN+U's least direct gap is forbidden or nearly so: its Kane energy 2|p|²/m is under 0.01 eV. No transition at that point up to 3.0 eV higher has a mean Kane energy of 1 eV.", "Some polarisation reaches 1 per μm at 3.21 eV, and at 3.39 eV all of them do, a spread of 0.19 eV. The first polarisation lies at 6° from a and the last nearly perpendicular to the ab plane, 89° apart.", "Up to 10 eV, the mean ε₂, smoothed, has peaks of 1.2 at 3.5 eV and 2.6 at 7.4 eV.", "Sunlight (AM1.5G) offers 1.5 mA/cm² above the band gap of 3.07 eV, of which a film 500 nm thick on a mirror, with no reflection at its front, absorbs 1.0. With only the radiative loss of a perfect absorber with that gap, a film's efficiency would be 2.6%."]}, "run_times": {"this_property": ["HSE06 single point with band energies (22 atoms, 36 k-points, bands at 5 k-points, spin-polarised): 97 s on 16 vCPUs (AMD EPYC).", "r²SCAN+U single point with independent-particle optics, 2 runs (22 atoms, 180 k-points, spin-polarised): 64 s (1 k-point for the optics, 51 empty bands) and 26 min (80 empty bands) on 16 vCPUs (AMD EPYC).", "Together these used 7.6 vCPU-hours."]}}